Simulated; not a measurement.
{"formula": "NaBr·2H2O", "space_group": "P2_1/c", "property": "point defect", "of": {"defect": "F on O's site", "site": ["O", "4e", 0.2211, 0.0115, 0.7234]}, "method": {"name": "r²SCAN+rVV10 supercell at one k-point, searched from several starting structures in PBEsol, corrected for its size, and set against HSE06's band edges", "program": "VASP 6.6.1, with our DFT code for the band edges and the permittivity, and pydefect 0.10.1 for the correction"}, "notes": ["Charges from +1 to −1 were calculated, in a supercell of 96 atoms whose images lie 10.3 Å apart. There, at one mean-value k-point, away from Γ, VASP relaxed twelve defect structures with PBEsol, and then, with r²SCAN+rVV10, the best at each charge that the defect held. A relaxation stops, often at its first step in the second functional, once it is predicted to gain under 4 meV more in the first or 8 meV in the second, and that gain is counted. One that runs out of steps may have up to 50 meV left. The size correction (after Kumagai and Oba) uses a static permittivity of 4.0 to 5.4 by axis. Of two sites it is on the one that is lowest at a charge of +1, by 0.08 eV in PBEsol. Its other charges were started only there, and on another site its levels may differ.", "The remaining notes are on the crystal's structure and ground state.", "The gap in r²SCAN+rVV10 is typically 20 to 30% too narrow, by our tests."], "caution": "Some of these results are doubtful; see the notes after them.", "values": {"host_band_gap_eV": 5.74, "stable_charges": [1, -1], "transition_levels": [{"charges": "+1/-1", "above_valence_band_eV": 2.66, "below_conduction_band_eV": 3.08}], "formation_energy_with_fermi_level_at_valence_band_top_eV": {"+1": 0.24, "0": 3.88, "-1": 5.57}, "formation_energy_with_fermi_level_in_mid_gap_eV": 2.7, "growth_for_these_energies": {"favours_the_defect": "most", "chemical_potentials_from_elements_at_0_K_eV": {"F": -3.44, "O": -1.78}, "in_equilibrium_with": ["Br₂ gas at 1000 K and 1 bar", "H₂ gas at 1000 K and 1 bar", "solid NaBr from the Materials Project", "solid H₂O from the Materials Project", "solid NaF from the Materials Project"]}}, "structure": {"cell": {"a": 6.553, "b": 10.271, "c": 6.637, "beta": 115.31}, "sites": [["Na", "4e", 0.0099, 0.1674, 0.4533], ["O", "4e", 0.2073, 0.6851, 0.8303], ["O", "4e", 0.2211, 0.0115, 0.7234], ["H", "4e", 0.2183, 0.5969, 0.7807], ["H", "4e", 0.2434, 0.0405, 0.8714], ["H", "4e", 0.3609, 0.7036, 0.9373], ["H", "4e", 0.3707, 0.5135, 0.2392], ["Br", "4e", 0.2948, 0.1195, 0.2182]], "relaxed_in": "r²SCAN+rVV10", "starting_structure": "a calculated one from the Materials Project"}, "ground_state": {"method": "r²SCAN+rVV10", "program": "our DFT code", "energy_above_hull_meV_per_atom": 0, "magnetic_order": "none"}, "notes_on_the_results": {"notes": ["Aligned by the mean electrostatic potential, HSE06's valence-band top lies 0.46 eV below r²SCAN+rVV10's, and its conduction-band bottom 0.32 eV above r²SCAN+rVV10's, whose gap is 4.96 eV with the supercell's settings. Unless it is said below, a deep level stays put while those edges move, so its depth changes by that edge's shift.", "The level (+1/−1) takes more than one electron at once (negative U), and there the charge 0 lies 0.97 eV higher.", "At a charge of +1, it has 2 H at 1.17 to 1.24 Å, where O had 2 H at 0.98 Å. At a charge of −1, it has 2 H at 1.46 to 2.12 Å and 2 Na at 2.12 to 2.19 Å, where O had 2 H at 0.98 Å and 1 Na at 2.36 Å (of which 1 H is now 2.77 Å away), and lies 0.9 Å off the site, and 2 H atoms have moved 1.4 to 1.7 Å off their sites.", "Br₂, F₂, H₂ and O₂ are taken as no richer than at 1000 K and 1 bar, and all else is at 0 K. With the Fermi level less than 0.17 eV below the conduction-band bottom its energy is below zero, so it would form until it had pushed the Fermi level back.", "Only the nearest neighbours are listed, so longer bonds may be left out. HSE06 often makes so wide a gap too narrow, by a few tenths of an eV or, in the widest, by over 2 eV, so levels may lie further from one edge or both than is given, and one just inside the true gap may be missed. The edges' error also passes into the formation energies of charged states, and of those with a shallow or localised carrier."], "on_the_method": {"known_error": "Twenty donors' levels were 0.15 eV from measured ones on average, but the seven deeper than 0.1 eV were 0.4 off and the worst 1.4; formation energies were 0.5 eV off for Schottky and Frenkel pairs, nearly all in halides, and a like calculation of neutral oxygen vacancies was 0.8 eV off."}}, "run_times": {"this_property": ["Our DFT code, r²SCAN single point (32 atoms, 24 k-points): 12 s on 4 vCPUs (AMD EPYC).", "Our DFT code, r²SCAN single point (32 atoms, 96 k-points): 10 s on 16 vCPUs (AMD EPYC).", "Our DFT code, r²SCAN single point with band energies, 3 runs (32 atoms, 24 k-points): from 6 s (bands at 20 k-points) to 9 s (bands at 86 k-points) on 16 vCPUs (AMD EPYC), summing to 23 s.", "Our DFT code, HSE06 single point with band energies (32 atoms, 20 k-points, bands at 2 k-points): 92 s on 16 vCPUs (Intel Xeon).", "Our DFT code, r²SCAN single point with band energies (32 atoms, 48 k-points, bands at 4 k-points): 5 s on 16 vCPUs (AMD EPYC).", "Our DFT code, r²SCAN DFPT Γ-point phonons, permittivity and Born charges with their ground state (32 atoms, 24 k-points, further k-points of its own for the field's response): 45 s on 16 vCPUs (Intel Xeon).", "pydefect, finite-size charge corrections, 11 runs: 2 to 3 s each on 4 vCPUs, summing to 23 s.", "Its runs, timed or not, include those on the perfect crystal, and any on an element, but not those behind its hull of competing phases."]}}